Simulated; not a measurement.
{"formula": "Sr2MgTe3", "space_group": "Pnma", "property": "spin–orbit splittings at the band edges", "method": {"name": "r²SCAN with spin–orbit coupling", "program": "dft", "known_error": "In our tests on 11 semiconductors with no atom heavier than tellurium, r²SCAN's split-off energies were typically 5% under the measured ones (in Carrier and Wei, arXiv:cond-mat/0403409), while its gaps are usually too narrow, and its spin splittings have had only one test against measurement (Sakano et al., arXiv:1205.3005)."}, "notes": ["The bands, and so the gap, were made self-consistent with spin–orbit coupling, with no atom moved.", "The crystal has an inversion, which with time reversal keeps every level twofold, so no band's spins are split.", "The remaining notes are on the crystal's structure and ground state.", "The gap in r²SCAN+rVV10 is typically 20 to 30% too narrow, by our tests.", "With spin–orbit coupling a gap in r²SCAN+rVV10 is usually too narrow, so it needn't be nearer the real one than the gap without."], "caution": "Some of these results are doubtful; see the notes after them.", "values": {"r²SCAN_gap_without_the_coupling_eV": 2.12, "r²SCAN_gap_with_the_coupling_eV": 1.93, "valence_top_at": "Γ", "conduction_bottom_at": "Γ", "valence_spin_splitting_meV": 0, "valence_spin_splitting_coefficient_α_eV_Å": 0, "conduction_spin_splitting_meV": 0, "conduction_spin_splitting_coefficient_α_eV_Å": 0}, "structure": {"cell": {"a": 9.527, "b": 4.583, "c": 18.557}, "sites": [["Sr", "4c", 0.0719, 0.25, 0.2148], ["Sr", "4c", 0.2389, 0.25, 0.9616], ["Mg", "4c", 0.1239, 0.25, 0.6344], ["Te", "4c", 0.0213, 0.25, 0.4042], ["Te", "4c", 0.1923, 0.25, 0.7785], ["Te", "4c", 0.3849, 0.25, 0.5725]], "relaxed_in": "r²SCAN+rVV10", "starting_structure": "a calculated one from the Alexandria database"}, "ground_state": {"method": "r²SCAN+rVV10", "program": "dft", "energy_above_hull_meV_per_atom": 59, "magnetic_order": "none"}, "notes_on_the_results": {"notes": ["Without the coupling, the valence edge at Γ has three levels within 302 meV. With it, the second pair of levels there lies 172 meV lower than the first, and the third 413 meV lower. The closest fit to one threefold level has a split-off energy of 234 meV. That doesn't count as a value, since levels so far apart may be unrelated, and fit by chance.", "Without the coupling, the conduction edge isn't a threefold level that lies clear of the other bands, so it gets no split-off energy.", "The remaining notes are on the crystal's structure and ground state.", "The ground state's band edges weren't searched for again with spin–orbit coupling, so its gap with that may be too wide."]}, "run_times": {"this_property": ["r²SCAN single point (24 atoms, 12 k-points): 21 s on 4 vCPUs (Intel Xeon).", "r²SCAN single point (24 atoms, 60 k-points): 25 s on 16 vCPUs (Intel Xeon).", "r²SCAN single point with band energies (24 atoms, 12 k-points, bands at 32 k-points): 21 s on 16 vCPUs (Intel Xeon).", "r²SCAN single point with band energies (24 atoms, 12 k-points, bands at 4 k-points): 30 s on 4 vCPUs (Intel Xeon).", "r²SCAN+SOC single point with band energies (24 atoms, 12 k-points, with a search for the band edges over many further k-points): 48 s on 16 vCPUs (Intel Xeon).", "Together these used 28 vCPU-minutes."]}}